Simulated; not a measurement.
{"series": "Knocking Ga, kicked with any ligands of its own, off GaN, along the normal", "what_changes": "the face and its ending, and with them the slab", "about": "These values are gathered from the members' own records, and the series may have further members that aren't given here. A pair of members is compared in the methods that have both. The methods disagree on it if two put it in opposite orders, each by more than any stated margin, and it's otherwise too close to tell if one is within that margin. Signs are counted likewise. A percentage is null where the mean size is within the margin. Agreement between methods doesn't show that they're right.", "quantities": [{"quantity": "the least kick that takes it off, in eV", "methods_and_checks": ["Molecular dynamics in r²SCAN in VASP, on few k-points, with each threshold found to within 3%. Where surfaces are compared, each has one site, chosen for its few bonds to the host, and beside a foreign atom if any is. It needn't be the easiest site. A group's atoms all get the same velocity, and the threshold for a recoil of just one of them could be quite different. A sample was searched again in other functionals. Three thresholds in r²SCAN were checked against electron-beam damage. A threshold's largest part is the energy to free an atom, which was checked by 24 elements' cohesive energies, without zero-point or spin–orbit terms. In r²SCAN those are a mean of 0.36 eV (6%) off, and the differences between elements 0.51 eV (25%), of which 94% have the right sign. The three thresholds meet the marks that were set beforehand, and those differences miss theirs, of 20%. Neither check has a surface of this sort, so it's unchecked."], "members": [{"member": "GaN(0001), with H on three in four of the top Ga atoms: GaH from atom 85, with 3 bonds to N", "r²SCAN": 9.66}, {"member": "GaN(0001), with NH₂ on three in four of the top Ga atoms and NH₃ on the rest: Ga(NH₂) from atom 85, with 3 bonds to N", "note": "Its own record lists doubts.", "r²SCAN": 10.2}, {"member": "GaN(0001), with OH on three in four of the top Ga atoms and H₂O on the rest: Ga(OH) from atom 84, with 3 bonds to N", "note": "Its own record lists doubts.", "r²SCAN": 10.7}, {"member": "GaN(0001), with three Cl for every four top Ga atoms: Ga from atom 84, with 5 bonds to Cl and N", "note": "GaCl₃ leaves. Its own record lists doubts.", "r²SCAN": 6.95}, {"member": "GaN(0001), with three F for every four top Ga atoms: Ga from atom 86, with 5 bonds to F and N", "note": "GaF₂ leaves.", "r²SCAN": 8.57}, {"member": "GaN(10-10), with one F on each top Ga and one H on each top N: GaF from atom 84, with 3 bonds to N", "r²SCAN": 10.9}, {"member": "GaN(10-10), with one NH₂ on each top Ga and one H on each top N: Ga(NH₂) from atom 84, with 3 bonds to N", "note": "Its own record lists doubts.", "r²SCAN": 12.3}, {"member": "GaN(10-10), with one OH on each top Ga and one H on each top N: Ga(OH) from atom 84, with 3 bonds to N", "r²SCAN": 11.7}, {"member": "bare GaN(10-10): Ga from atom 84, with 3 bonds to N", "r²SCAN": 10.2}]}, {"quantity": "the frozen removal energy, in eV", "methods_and_checks": ["In VASP, on few k-points. The energy to take the kicked atoms far away with every atom frozen, theirs and the slab's, as single points on the r²SCAN structure. The slab and the free atoms are each neutral, and each the lowest that a few starting spins led to. The other methods start from r²SCAN's electronic states, and only rVV10 has long-range dispersion. Nothing relaxes, so it's more than a desorption energy. It can't be measured."], "members": [{"member": "GaN(0001), with H on three in four of the top Ga atoms: GaH from atom 85, with 3 bonds to N", "r²SCAN": 7.67, "r²SCAN+rVV10": 7.96, "PBEsol": 7.75, "RPBE": 6.31, "HSE06": 7.81}, {"member": "GaN(0001), with NH₂ on three in four of the top Ga atoms and NH₃ on the rest: Ga(NH₂) from atom 85, with 3 bonds to N", "note": "Its own record lists doubts.", "r²SCAN": 7.26, "r²SCAN+rVV10": 7.72, "PBEsol": 7.35, "RPBE": 5.45, "HSE06": 7.32}, {"member": "GaN(0001), with OH on three in four of the top Ga atoms and H₂O on the rest: Ga(OH) from atom 84, with 3 bonds to N", "note": "Its own record lists doubts.", "r²SCAN": 7.24, "r²SCAN+rVV10": 7.64, "PBEsol": 7.24, "RPBE": 5.57, "HSE06": 7.3}, {"member": "GaN(0001), with three Cl for every four top Ga atoms: Ga from atom 84, with 5 bonds to Cl and N", "note": "Its own record lists doubts.", "r²SCAN": 10.07, "r²SCAN+rVV10": 10.37, "PBEsol": 10.45, "RPBE": 8.75, "HSE06": 10.26}, {"member": "GaN(0001), with three F for every four top Ga atoms: Ga from atom 86, with 5 bonds to F and N", "r²SCAN": 10.54, "r²SCAN+rVV10": 10.82, "PBEsol": 10.98, "RPBE": 9.21, "HSE06": 10.69}, {"member": "GaN(10-10), with one F on each top Ga and one H on each top N: GaF from atom 84, with 3 bonds to N", "r²SCAN": 6.73, "r²SCAN+rVV10": 7.05, "PBEsol": 6.75, "RPBE": 5.27, "HSE06": 6.85}, {"member": "GaN(10-10), with one NH₂ on each top Ga and one H on each top N: Ga(NH₂) from atom 84, with 3 bonds to N", "note": "Its own record lists doubts.", "r²SCAN": 7.41, "r²SCAN+rVV10": 7.8, "PBEsol": 7.49, "RPBE": 5.83, "HSE06": 7.53}, {"member": "GaN(10-10), with one OH on each top Ga and one H on each top N: Ga(OH) from atom 84, with 3 bonds to N", "r²SCAN": 7.36, "r²SCAN+rVV10": 7.71, "PBEsol": 7.39, "RPBE": 5.83, "HSE06": 7.49}, {"member": "bare GaN(10-10): Ga from atom 84, with 3 bonds to N", "r²SCAN": 8.93, "r²SCAN+rVV10": 9.19, "PBEsol": 9.34, "RPBE": 7.7, "HSE06": 9.19}], "agreement": {"margin": 0.1, "all methods": {"on_each_member's_sign": {"agree": 9, "disagree": 0}, "on_each_pair's_order": {"agree": 31, "disagree": 1, "too_close_to_tell": 4}}, "r²SCAN+rVV10 against r²SCAN": {"on_each_member's_sign": {"agree": 9, "disagree": 0}, "on_each_pair's_order": {"agree": 31, "disagree": 0, "too_close_to_tell": 5}, "mean_difference": 0.339, "mean_absolute_difference_as_percent_of_the_mean_size": 4.2, "mean_absolute_difference_in_changes_between_members_as_percent_of_their_mean_size": 5.1}, "PBEsol against r²SCAN": {"on_each_member's_sign": {"agree": 9, "disagree": 0}, "on_each_pair's_order": {"agree": 33, "disagree": 0, "too_close_to_tell": 3}, "mean_difference": 0.17, "mean_absolute_difference_as_percent_of_the_mean_size": 2.1, "mean_absolute_difference_in_changes_between_members_as_percent_of_their_mean_size": 13.3}, "RPBE against r²SCAN": {"on_each_member's_sign": {"agree": 9, "disagree": 0}, "on_each_pair's_order": {"agree": 33, "disagree": 0, "too_close_to_tell": 3}, "mean_difference": -1.48, "mean_absolute_difference_as_percent_of_the_mean_size": 18.2, "mean_absolute_difference_in_changes_between_members_as_percent_of_their_mean_size": 14.8}, "HSE06 against r²SCAN": {"on_each_member's_sign": {"agree": 9, "disagree": 0}, "on_each_pair's_order": {"agree": 33, "disagree": 0, "too_close_to_tell": 3}, "mean_difference": 0.137, "mean_absolute_difference_as_percent_of_the_mean_size": 1.7, "mean_absolute_difference_in_changes_between_members_as_percent_of_their_mean_size": 4.6}}}]}